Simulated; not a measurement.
{"step": "AlH3(N(CH3)3)* → AlH3* + N(CH3)3*", "covered_by": "PF3*, 2 in the cell, or 1.9 a nm²", "face": "RuAl(100)", "about": "Part of a network of reactions for the thermal atomic layer deposition of RuAl on itself. The slab was cut from the crystal at rev-vdW-DF2's lattice (a = 2.993 Å), and is 8.8 Å thick, with its lowest 57% of atoms held and Al outermost. In rev-vdW-DF2 it had the lowest surface energy of 8 endings of 5 low-index faces that aren't polar, each in its smallest cell, at chemical potentials midway between those of the film's equilibria with its two neighbouring solids. In rev-vdW-DF2's tests of this slab with Cl, CO and an adatom, a finer k-mesh than the energies' moved an energy of adsorption by up to 0.02 eV (0.9%), a wider cell (where the site was the same) by 0.02 eV (0.9%), and more held layers by 0.02 eV (1.2%), where the percentages are of those energies' mean size.", "method": "Plane-wave PAW DFT in our DFT code. rev-vdW-DF2 made the structures and vibrations, from starts that learned potentials proposed, and r²SCAN+rVV10, optB88-vdW and RPBE are single points on those structures. optB88-vdW is close kin to rev-vdW-DF2, so their agreement shows little. RPBE has no dispersion, so it binds large fragments too weakly, to the slab and to each other. A star marks what is adsorbed. Energies are electronic, with no zero-point energy unless they say so. PET-MAD ran with D3 dispersion. The slab is Al48Ru36, with its lowest 48 atoms held, in a cell of 1.07 nm² by 27.5 Å, with a dipole correction. Its k-mesh is 2×2 shifted for structures and 3×3 for energies, which are extrapolated from a Gaussian smearing of 0.2 eV. Each energy had a search for lower electronic states. rev-vdW-DF2's also tested for a magnet, and the other methods have spin only where it found one. In a bond or a structure the slab's atoms are marked (s) and the layer's (l), and z is from the slab's highest atom under the layer alone. Atoms count as bonded within 1.22 times the sum of their covalent radii plus 0.1 Å, and hollows of different stacking aren't told apart. Wavenumbers are with the slab held still, so by the reduced mass the stretch of a bond to one of its atoms is too low, by up to about half where that atom is much the lighter. The layer is held still too, so the stretch of a heavy atom's bond to one of its light atoms can be several times too low. The layer's copies are spectators, and whatever the equation names is added to them. Every structure has that same count, which stay whole on the slab but are arranged anew, and its energy is taken against the layer alone, as its own search arranged it, which needn't be the lowest way. What is added can squeeze the spectators into the rest of a small cell, which can cost more than on a wide face at this coverage. Only a metal atom that is added, bare or in a complex, may bond to spectators, and not if one of its ligands is their like. Any other bond to one counts as another species, and so as another step. Whether such a layer would form, or last at a process's temperature, isn't tested here. Each reactant and product is at its lowest found, in a cell of its own with the whole layer. But AlH3(N(CH3)3)* was sought by landing the free molecule, so a lower form may lie behind a barrier. A path may pass through such a form, and the values still count from the given one.", "the_layer_alone_in_rev-vdW-DF2": {"copies_by_their_bonds": {"F to 1 Al (×2); P to 4 Al": 2}}, "search": "The learned potential PET-MAD began 36 scans and 80 guesses with the bonds half made, tried tops in 64 further arrangements of the spectators, and refined the lowest. DFT tried 1 of its lowest paths, and a lower one may exist. Moves between sites, of the spectators too, are taken to be faster than the step.", "known_errors": ["Against 15 barriers of small molecules on Ru, Rh, Ir and NiAl, derived from measurements (three are those of functionals that match molecular beams, one of them RPBE), the mean absolute error was 0.41 eV (46% of the mean size) in rev-vdW-DF2, 0.50 (55%) in r²SCAN+rVV10, 0.35 (39%) in optB88-vdW and 0.16 (18%) in RPBE. On average rev-vdW-DF2 put the 7 from the gas 0.56 eV (77%) too low, the 5 splittings on the surface 0.29 eV (31%) too low and the 3 recombinations 0.28 eV (22%) too high. In rev-vdW-DF2, 29 differences between them of over 0.2 eV (0.87 on average) were 58% off, and 86% had the right sign. So rev-vdW-DF2 missed our pass mark (0.2 eV and 25%, with differences under 50% off and 85% right in sign). RPBE met it. Trends between faces are barely tested. No measured case had a halogen, a precursor or a large ligand, or was on Mo or a silicide.", "In all 26 whole reactions that were checked against tabulated enthalpies (of metal halides, carbonyls and RuO₄), all four methods put the way from the gaseous precursor to the film too far uphill, by a mean 1.6 to 1.9 eV a molecule (47% to 57% of the mean size). Their spread doesn't show this error, and how it's shared among the steps is unknown.", "That check is of clean faces. Among spectators only two values were checked, water's binding among O on Ru and CO's barrier to burning among O on Rh (with 0.44 of a layer, against the measured 0.5), and the mean absolute error was 0.18 eV (20% of the mean size) in rev-vdW-DF2, 0.33 (37%) in r²SCAN+rVV10, 0.18 (21%) in optB88-vdW and 0.27 (30%) in RPBE. These are too few for a pass.", "A lower arrangement may exist. A fragment that is no step's reactant has seldom had such a start.", "Of 161 random states and tops on covered faces, a search twice as long from another seed found one lower by over 0.1 eV for 29 (18%), by 1.12 eV at most, and only a higher one for 25. It found one for 1 of the 2 that had none.", "In 14 random cases with no spin in the narrower cells, VASP's r²SCAN+rVV10 gave the saddles' heights over their two ends within 0.008 eV of this program's on average (1.0% of their mean size), and 0.04 eV at worst."], "outcome": "On the lowest proposed path DFT couldn't converge this step's saddle, so the barrier is only an estimate, which may be too high or too low. The top is no stationary point: DFT relaxed it with its reacting coordinates held where PET-MAD's path was highest, and with springs on any other bond within the adsorbate that was about to part. ", "top_above_the_free_molecule_eV": {"clean": {"rev-vdW-DF2": -1.35, "r²SCAN+rVV10": -1.44, "optB88-vdW": -1.33, "RPBE": -0.67}}, "in_rev-vdW-DF2": {"apart": {}, "at_the_top": {"bonds_to_the_slab_Å": {"Al1–Al(s)": [2.52, 2.62, 2.63, 2.84], "Al1–Ru(s)": [2.6], "H15–Al(s)": [1.86], "H16–Al(s)": [1.87], "H17–Al(s)": [1.8]}, "own_bonds_Å": {"C2–N6": 1.46, "N6–C7": 1.46, "N6–C11": 1.46, "Al1–H15": 1.73, "Al1–H16": 1.73, "Al1–H17": 1.7}, "bader_charge_e": -0.44, "bader_charges_e": {"Al1": 1.95, "C2": 0.34, "N6": -0.98, "C7": 0.34, "C11": 0.34}, "work_function_eV": {"the_layer_alone": 5.1, "with_it": 4.67}, "wavenumbers_cm-1": "27i 33 42 52 63 85 230 250 263 268 272 280 360 414 421 572 578 688 819 840 934 1027 1027 1037 1082 1084 1161 1187 1258 1264 1345 1364 1389 1394 1425 1427 1430 1432 1441 1447 1454 1458 2832 2834 2844 2957 2969 2987 3012 3016 3057", "to_the_nearest_spectators_Å": ["H4–F(l) 2.40", "H13–P(l) 3.27"], "structure_Å": "Al1 0.00 0.00 1.32; C2 -0.33 -3.36 4.58; H3 -1.32 -2.88 4.61; H4 -0.36 -4.18 3.87; H5 -0.12 -3.78 5.59; N6 0.68 -2.39 4.18; C7 0.74 -1.26 5.11; H8 1.04 -1.59 6.13; H9 1.46 -0.52 4.75; H10 -0.25 -0.79 5.18; C11 1.99 -2.99 4.01; H12 2.38 -3.42 4.95; H13 2.70 -2.24 3.64; H14 1.93 -3.81 3.27; H15 -1.60 -0.52 1.72; H16 1.68 0.11 1.72; H17 -0.32 1.64 1.63; Ru(s) 0.04 -0.19 -1.28; Al(s) 2.23 0.21 -0.06; Al(s) -2.14 -0.66 -0.06; Al(s) 0.48 -2.36 -0.19; Al(s) -0.41 2.03 -0.12; F(l) -1.19 -4.76 1.69; P(l) 5.06 -3.52 1.78"}}, "notes": ["AlH3(N(CH3)3)* has no energy on this layer, as no calculation of it there had given one."], "run_times": ["a search for a fragment's layers with the learned potential PET-MAD (100 atoms): 693 s on 16 vCPUs (AMD EPYC).", "anneals by molecular dynamics, and relaxations with a learned potential, and not DFT (92 atoms): 126 s on one shared H100.", "relaxations with a learned potential, and not DFT (92 atoms): 1 s on one shared H100.", "rev-vdW-DF2 relaxation of a slab in our DFT code, 5 runs (92 atoms): 61 to 88 s each on 16 vCPUs (AMD EPYC).", "rev-vdW-DF2 single point on a slab in our DFT code, with a search for lower electronic states, 4 runs (92 to 109 atoms): 46 to 498 s each on 16 vCPUs (AMD EPYC, Intel Xeon).", "a search for a fragment's poses with the learned potential PET-MAD (101 atoms): 1,274 s on 16 vCPUs (AMD EPYC).", "a search for a step's saddles with the learned potential PET-MAD, 2 runs (101 to 109 atoms): 1,861 to 1,921 s each on 16 vCPUs (AMD EPYC).", "a search for a fragment's poses among spectators with the learned potential PET-MAD (109 atoms): 965 s on 16 vCPUs (AMD EPYC).", "rev-vdW-DF2 search for a saddle and its ends in our DFT code, with the learned potential PET-MAD choosing the steps (109 atoms): 899 s on 16 vCPUs (Intel Xeon).", "r²SCAN+rVV10 single point on a slab in our DFT code, with a search for lower electronic states, 2 runs (92 to 109 atoms): 138 to 145 s each on 16 vCPUs (AMD EPYC).", "optB88-vdW single point on a slab in our DFT code, with a search for lower electronic states, 2 runs (92 to 109 atoms): 46 to 88 s each on 16 vCPUs (Intel Xeon).", "RPBE single point on a slab in our DFT code, with a search for lower electronic states, 2 runs (92 to 109 atoms): 28 to 137 s each on 16 vCPUs (AMD EPYC, Intel Xeon).", "rev-vdW-DF2 force constants of an adsorbate by finite differences in our DFT code, 3 runs (109 atoms): 293 to 1,406 s each on 16 vCPUs (AMD EPYC, Intel Xeon)."]}